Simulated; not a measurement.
{"material": "amorphous Er₀.₅Sc₀.₅O₀.₉₁N₀.₃₉ on GaAs", "family": "amorphous insulators on silicon, germanium and other cubic channels", "design": {"channel": "GaAs", "host": "Sc", "guest": "Er", "share": 0.5, "nitrogen": 0.3}, "what": "one periodic stack of amorphous Er₀.₅Sc₀.₅O₀.₉₁N₀.₃₉ and GaAs(001), with two interfaces", "formula": "Er29Ga48Sc29As40N26O60", "method": "A stack is periodic, with two abrupt interfaces on GaAs(001), and has no native oxide, interlayer, hydrogen or fixed charge. Both of the channel's faces end in Ga. The insulator has just enough extra anions to take the electrons of the faces' cut bonds. The insulator was melted and quenched between the faces by the learned potential PET-MAD, with every mass set to 25 u, under restraints that keep the channel whole, its back bonds free of anions, the anions apart and the film unpolarised. Then r²SCAN relaxed it for up to about eight steps at one k-point, with the channel's inner planes held, and lined up the two sides by the potentials at their atoms. The insulator's edges are medians over 6 cells of the glass alone, which PET-MAD quenched and r²SCAN relaxed. They are from PBE0 with 1/ε∞ of exact exchange, in one snapshot of PET-MAD's zero-point and 300 K vibrations. The channel's edges are HSE06's at r²SCAN's lattice, with the valence edge raised as spin–orbit coupling raises r²SCAN's. The code is our DFT code, but for the channel's lattice and spin–orbit shift and the glass's ε∞, which are VASP's.", "check_against_measurements": {"summary": "This method failed its check, against internal photoemission from one group on 12 channels and photoemission from seven groups on silicon. Between channels, a change in the insulator's conduction edge over the channel's valence edge was 0.68 eV off (root mean square), where 0.5 was allowed and predicting no change gives 0.70. A change of insulator was 0.69 eV off for electrons, against 0.64, and 0.87 for holes, against 0.92. Without silica, both were about twice as far off as predicting no change. Against internal photoemission, the conduction edges of insulators other than silica lay 0.5 eV too low on silicon, on average, and 0.5 eV too high on germanium. Barriers for holes were 0.7 eV too high on average, and Al₂O₃'s and HfO₂'s on silicon 0.9 to 2.3 eV too high. Nine of the alloy channels weren't compared, SiGe among them. The channel's gap, which the barrier for electrons subtracts, is unchecked, as are the density, the permittivity and the bonds.", "properties": {}}, "known_limit": "Where our DFT code holds a lanthanide's 4f shell in the core, it uses pslibrary's PAW files with an added f projector. That projector was set by agreement with VASP, so a repeat in VASP isn't wholly independent.", "caveats": ["The potential feels no long-range field, and it sets where the ions near the interface end up, and so the interface's dipole. Melting eight pairs again in r²SCAN moved their mean barriers by up to 0.7 eV, and the standard errors leave that out.", "A stack has a gap if r²SCAN gives it over 0.3 eV at its one k-point. The others are averaged in, and the mean is unsound if they are the majority.", "The learned potential treated Er as Y. DFT has Er with its 4f shell in the core, so the edges leave out any 4f levels.", "By our own rule, a cell is partly crystallised if its cations' strongest Bragg peak is over half a perfect crystal's. Glassy ones have 0.15 to 0.4 of it, and some lie between.", "The hybrid's gaps of these glasses can miss those of real films by about 2 eV either way. Silica's is 9.9 eV against a measured 8.9 (Afanas'ev and Stesmans, 2000)."], "this_stack": {"electron_barrier_ev": 1.798, "hole_barrier_ev": 0.705, "r2scan_gap_at_one_k_point_ev": 1.131}, "mean_of_all_stacks": {"electron_barrier_ev": 1.32, "hole_barrier_ev": 1.184, "percent_with_a_gap": 80.0}, "partly_crystallised": false, "strongest_bragg_peak_of_the_cations": 0.194, "mean_atom_of_the_channel_faces": {"bonds_to_insulator_anions": 1.75, "bonds_to_insulator_cations": 0.188, "bonds_along_the_face": 0.0, "share_with_under_four_bonds": 0.25}, "largest_force_left_ev_angstrom": 0.049, "quench_ps": 13.8, "structure_from_learned_potential": {"lattice_angstrom": [[11.336, 0.0, 0.0], [0.0, 11.336, 0.0], [0.0, 0.0, 32.021]], "sites_fractional": [["Ga", 0.9926, 0.0021, 0.4424], ["Ga", 0.2172, 0.1873, 0.454], ["Ga", 0.0344, 0.5146, 0.4404], ["Ga", 0.3031, 0.7998, 0.4339], ["Ga", 0.5075, 0.9847, 0.4464], ["Ga", 0.6872, 0.203, 0.4526], ["Ga", 0.4859, 0.4962, 0.4365], ["Ga", 0.8038, 0.8006, 0.4411], ["As", 0.1326, 0.3571, 0.4027], ["As", 0.3711, 0.1133, 0.4026], ["As", 0.1283, 0.8796, 0.3992], ["As", 0.3699, 0.6277, 0.3952], ["As", 0.6233, 0.3664, 0.4031], ["As", 0.86, 0.1301, 0.4019], ["As", 0.6371, 0.8759, 0.3985], ["As", 0.8916, 0.6343, 0.3998], ["Ga", 0.9957, 0.2497, 0.3562], ["Ga", 0.2518, 0.003, 0.3537], ["Ga", 0.0071, 0.7534, 0.3529], ["Ga", 0.242, 0.4907, 0.3539], ["Ga", 0.492, 0.2456, 0.3562], ["Ga", 0.7515, 0.0038, 0.3536], ["Ga", 0.5077, 0.753, 0.3534], ["Ga", 0.7549, 0.5035, 0.3562], ["As", 0.125, 0.125, 0.3098], ["As", 0.375, 0.375, 0.3098], ["As", 0.125, 0.625, 0.3098], ["As", 0.375, 0.875, 0.3098], ["As", 0.625, 0.125, 0.3098], ["As", 0.875, 0.375, 0.3098], ["As", 0.625, 0.625, 0.3098], ["As", 0.875, 0.875, 0.3098], ["Ga", 0.0, 0.0, 0.2655], ["Ga", 0.25, 0.25, 0.2655], ["Ga", 0.0, 0.5, 0.2655], ["Ga", 0.25, 0.75, 0.2655], ["Ga", 0.5, 0.0, 0.2655], ["Ga", 0.75, 0.25, 0.2655], ["Ga", 0.5, 0.5, 0.2655], ["Ga", 0.75, 0.75, 0.2655], ["As", 0.125, 0.375, 0.2213], ["As", 0.375, 0.125, 0.2213], ["As", 0.125, 0.875, 0.2213], ["As", 0.375, 0.625, 0.2213], ["As", 0.625, 0.375, 0.2213], ["As", 0.875, 0.125, 0.2213], ["As", 0.625, 0.875, 0.2213], ["As", 0.875, 0.625, 0.2213], ["Ga", 0.0, 0.25, 0.177], ["Ga", 0.25, 0.0, 0.177], ["Ga", 0.0, 0.75, 0.177], ["Ga", 0.25, 0.5, 0.177], ["Ga", 0.5, 0.25, 0.177], ["Ga", 0.75, 0.0, 0.177], ["Ga", 0.5, 0.75, 0.177], ["Ga", 0.75, 0.5, 0.177], ["As", 0.125, 0.125, 0.1328], ["As", 0.375, 0.375, 0.1328], ["As", 0.125, 0.625, 0.1328], ["As", 0.375, 0.875, 0.1328], ["As", 0.625, 0.125, 0.1328], ["As", 0.875, 0.375, 0.1328], ["As", 0.625, 0.625, 0.1328], ["As", 0.875, 0.875, 0.1328], ["Ga", 0.0007, 0.9995, 0.0884], ["Ga", 0.2522, 0.2474, 0.0873], ["Ga", 0.0014, 0.4984, 0.087], ["Ga", 0.2569, 0.7491, 0.0877], ["Ga", 0.5035, 0.9982, 0.0878], ["Ga", 0.7472, 0.254, 0.0884], ["Ga", 0.5008, 0.502, 0.0874], ["Ga", 0.7471, 0.7545, 0.0858], ["As", 0.1245, 0.3646, 0.0406], ["As", 0.3785, 0.1193, 0.0415], ["As", 0.1384, 0.8839, 0.0433], ["As", 0.3951, 0.6383, 0.0401], ["As", 0.6189, 0.3748, 0.0406], ["As", 0.8835, 0.1354, 0.0462], ["As", 0.6311, 0.8899, 0.0389], ["As", 0.8784, 0.6306, 0.0382], ["Ga", 0.9815, 0.2522, 0.9918], ["Ga", 0.2774, 0.9837, 0.9931], ["Ga", 0.0453, 0.741, 0.0], ["Ga", 0.2315, 0.5296, 0.0144], ["Ga", 0.5065, 0.2296, 0.9949], ["Ga", 0.747, 0.0517, 0.997], ["Ga", 0.5055, 0.7858, 0.9863], ["Ga", 0.7915, 0.4531, 0.0047], ["O", 0.6358, 0.1549, 0.9701], ["O", 0.362, 0.6958, 0.8026], ["Er", 0.4258, 0.6215, 0.8654], ["O", 0.7569, 0.2791, 0.498], ["N", 0.0239, 0.1495, 0.7634], ["O", 0.9056, 0.5473, 0.9092], ["Er", 0.9529, 0.6251, 0.7861], ["O", 0.1332, 0.6576, 0.7579], ["N", 0.9729, 0.2035, 0.6544], ["Er", 0.8131, 0.9061, 0.8325], ["O", 0.7904, 0.2196, 0.7882], ["O", 0.6905, 0.4149, 0.701], ["Sc", 0.0742, 0.3934, 0.6679], ["O", 0.0095, 0.9644, 0.6908], ["O", 0.4037, 0.2839, 0.953], ["O", 0.9267, 0.4565, 0.4817], ["O", 0.7359, 0.1103, 0.6218], ["Sc", 0.6413, 0.0374, 0.6723], ["O", 0.3711, 0.8684, 0.9677], ["O", 0.5259, 0.4387, 0.6305], ["Sc", 0.7932, 0.5316, 0.5947], ["Er", 0.3995, 0.0877, 0.6232], ["N", 0.438, 0.8903, 0.8679], ["N", 0.5291, 0.2218, 0.5709], ["Sc", 0.5689, 0.5771, 0.676], ["Er", 0.7103, 0.1558, 0.5515], ["O", 0.1455, 0.617, 0.5685], ["Er", 0.4411, 0.8428, 0.6921], ["O", 0.1199, 0.7642, 0.6364], ["Sc", 0.8164, 0.8009, 0.5311], ["O", 0.0855, 0.5991, 0.8415], ["O", 0.2552, 0.7128, 0.8896], ["N", 0.3543, 0.4188, 0.8678], ["Sc", 0.9911, 0.9678, 0.7576], ["O", 0.7926, 0.7969, 0.8883], ["Er", 0.1454, 0.1135, 0.6818], ["Sc", 0.9409, 0.1963, 0.8243], ["N", 0.0831, 0.1071, 0.4786], ["Er", 0.9531, 0.2614, 0.4996], ["Sc", 0.8904, 0.0201, 0.6346], ["O", 0.7169, 0.1685, 0.7067], ["O", 0.288, 0.1926, 0.7725], ["Sc", 0.1759, 0.4484, 0.8457], ["N", 0.894, 0.901, 0.4794], ["O", 0.0083, 0.7991, 0.9457], ["O", 0.5282, 0.9436, 0.6367], ["Sc", 0.4071, 0.0968, 0.7324], ["N", 0.7783, 0.5351, 0.8107], ["Er", 0.0824, 0.6279, 0.9121], ["Er", 0.3542, 0.3599, 0.6595], ["Sc", 0.672, 0.0808, 0.7646], ["Sc", 0.4854, 0.8395, 0.8064], ["N", 0.8669, 0.3537, 0.9695], ["O", 0.9287, 0.0487, 0.8576], ["N", 0.5951, 0.7136, 0.8371], ["O", 0.9023, 0.8899, 0.5807], ["O", 0.4869, 0.7027, 0.6426], ["Er", 0.5232, 0.4167, 0.5636], ["Er", 0.6953, 0.3481, 0.828], ["O", 0.1391, 0.6175, 0.9799], ["O", 0.1373, 0.5672, 0.4814], ["N", 0.4082, 0.8618, 0.4727], ["Sc", 0.3905, 0.3191, 0.8138], ["N", 0.9606, 0.8118, 0.8033], ["Sc", 0.0375, 0.7543, 0.5843], ["Sc", 0.4967, 0.3678, 0.9051], ["Er", 0.284, 0.6563, 0.6274], ["O", 0.7578, 0.3468, 0.5879], ["N", 0.3849, 0.7114, 0.5547], ["O", 0.8414, 0.281, 0.8734], ["N", 0.4892, 0.2152, 0.6815], ["Sc", 0.6268, 0.6028, 0.7856], ["O", 0.3204, 0.1672, 0.8562], ["O", 0.2173, 0.0336, 0.9414], ["O", 0.2593, 0.4236, 0.7875], ["N", 0.3289, 0.0615, 0.5574], ["O", 0.5377, 0.4354, 0.7912], ["O", 0.6587, 0.0115, 0.8878], ["Sc", 0.5531, 0.339, 0.7334], ["Sc", 0.2384, 0.0487, 0.81], ["Sc", 0.1464, 0.2941, 0.7643], ["Sc", 0.7808, 0.5449, 0.5016], ["N", 0.9138, 0.1368, 0.5556], ["O", 0.4417, 0.4655, 0.7113], ["Er", 0.223, 0.2602, 0.5611], ["O", 0.2119, 0.4915, 0.6526], ["Sc", 0.4407, 0.1515, 0.5203], ["O", 0.3309, 0.4221, 0.5682], ["Sc", 0.7237, 0.1539, 0.9111], ["N", 0.59, 0.2446, 0.8752], ["O", 0.8069, 0.9595, 0.756], ["O", 0.6596, 0.5491, 0.5458], ["N", 0.8889, 0.6327, 0.5478], ["N", 0.7265, 0.6234, 0.6418], ["Er", 0.8056, 0.8156, 0.9547], ["O", 0.6267, 0.9666, 0.8096], ["O", 0.3894, 0.9881, 0.7889], ["O", 0.5328, 0.2032, 0.7793], ["N", 0.6171, 0.7014, 0.7286], ["O", 0.161, 0.9206, 0.7679], ["Er", 0.6427, 0.7938, 0.6174], ["O", 0.1132, 0.8662, 0.5438], ["Er", 0.3107, 0.5864, 0.7478], ["O", 0.173, 0.9429, 0.8605], ["O", 0.3079, 0.2564, 0.4958], ["O", 0.1908, 0.2971, 0.7031], ["Er", 0.5052, 0.0792, 0.8493], ["O", 0.9304, 0.4643, 0.6341], ["Sc", 0.0325, 0.5228, 0.534], ["O", 0.4695, 0.5284, 0.4915], ["Er", 0.8417, 0.5401, 0.6908], ["O", 0.9776, 0.4155, 0.722], ["Er", 0.6519, 0.2897, 0.6452], ["O", 0.5871, 0.5075, 0.8901], ["O", 0.0469, 0.206, 0.9386], ["Er", 0.299, 0.8835, 0.5359], ["N", 0.2994, 0.7149, 0.6959], ["O", 0.9038, 0.7018, 0.7196], ["Er", 0.8865, 0.24, 0.7231], ["Er", 0.5388, 0.7173, 0.5134], ["O", 0.7275, 0.7024, 0.4815], ["N", 0.8392, 0.0087, 0.9505], ["Er", 0.2413, 0.2443, 0.9154], ["O", 0.7614, 0.9036, 0.6637], ["Er", 0.1266, 0.7908, 0.7055], ["O", 0.1251, 0.4222, 0.9075], ["Sc", 0.6005, 0.8425, 0.8905], ["N", 0.0479, 0.351, 0.5527], ["N", 0.5874, 0.0962, 0.4815], ["Sc", 0.7644, 0.8117, 0.7199], ["Sc", 0.2961, 0.8837, 0.9041], ["Er", 0.1606, 0.7788, 0.8182], ["O", 0.2477, 0.2156, 0.627], ["Sc", 0.9473, 0.3748, 0.9125], ["Er", 0.2911, 0.5632, 0.5248], ["N", 0.6118, 0.7501, 0.9448], ["O", 0.5592, 0.984, 0.725], ["Sc", 0.9971, 0.9935, 0.5299], ["N", 0.3152, 0.0079, 0.686], ["Sc", 0.9293, 0.2824, 0.5976], ["Er", 0.7441, 0.6086, 0.8762], ["O", 0.0755, 0.3121, 0.8273], ["O", 0.6548, 0.8294, 0.5511], ["Er", 0.0182, 0.0108, 0.9184]]}, "structure_after_r2scan": {"lattice_angstrom": [[11.336, 0.0, 0.0], [0.0, 11.336, 0.0], [0.0, 0.0, 32.021]], "sites_fractional": [["Ga", 0.982, 0.997, 0.4443], ["Ga", 0.2054, 0.1822, 0.4566], ["Ga", 0.0258, 0.5089, 0.443], ["Ga", 0.3009, 0.798, 0.4356], ["Ga", 0.502, 0.9822, 0.4496], ["Ga", 0.6806, 0.2001, 0.4546], ["Ga", 0.4766, 0.4945, 0.4388], ["Ga", 0.7947, 0.7923, 0.4428], ["As", 0.1294, 0.3562, 0.4041], ["As", 0.3646, 0.1102, 0.4046], ["As", 0.1244, 0.8786, 0.4008], ["As", 0.3687, 0.6282, 0.3951], ["As", 0.6169, 0.3652, 0.405], ["As", 0.8546, 0.128, 0.4027], ["As", 0.6328, 0.8761, 0.3999], ["As", 0.8886, 0.6316, 0.4007], ["Ga", 0.9935, 0.2479, 0.3573], ["Ga", 0.249, 0.0004, 0.3544], ["Ga", 0.0057, 0.7515, 0.3538], ["Ga", 0.2403, 0.4892, 0.3548], ["Ga", 0.4877, 0.2428, 0.3574], ["Ga", 0.749, 0.0015, 0.3541], ["Ga", 0.5076, 0.7532, 0.354], ["Ga", 0.7526, 0.502, 0.3573], ["As", 0.125, 0.125, 0.3098], ["As", 0.375, 0.375, 0.3098], ["As", 0.125, 0.625, 0.3098], ["As", 0.375, 0.875, 0.3098], ["As", 0.625, 0.125, 0.3098], ["As", 0.875, 0.375, 0.3098], ["As", 0.625, 0.625, 0.3098], ["As", 0.875, 0.875, 0.3098], ["Ga", 0.0, 0.0, 0.2655], ["Ga", 0.25, 0.25, 0.2655], ["Ga", 0.0, 0.5, 0.2655], ["Ga", 0.25, 0.75, 0.2655], ["Ga", 0.5, 0.0, 0.2655], ["Ga", 0.75, 0.25, 0.2655], ["Ga", 0.5, 0.5, 0.2655], ["Ga", 0.75, 0.75, 0.2655], ["As", 0.125, 0.375, 0.2213], ["As", 0.375, 0.125, 0.2213], ["As", 0.125, 0.875, 0.2213], ["As", 0.375, 0.625, 0.2213], ["As", 0.625, 0.375, 0.2213], ["As", 0.875, 0.125, 0.2213], ["As", 0.625, 0.875, 0.2213], ["As", 0.875, 0.625, 0.2213], ["Ga", 0.0, 0.25, 0.177], ["Ga", 0.25, 0.0, 0.177], ["Ga", 0.0, 0.75, 0.177], ["Ga", 0.25, 0.5, 0.177], ["Ga", 0.5, 0.25, 0.177], ["Ga", 0.75, 0.0, 0.177], ["Ga", 0.5, 0.75, 0.177], ["Ga", 0.75, 0.5, 0.177], ["As", 0.125, 0.125, 0.1328], ["As", 0.375, 0.375, 0.1328], ["As", 0.125, 0.625, 0.1328], ["As", 0.375, 0.875, 0.1328], ["As", 0.625, 0.125, 0.1328], ["As", 0.875, 0.375, 0.1328], ["As", 0.625, 0.625, 0.1328], ["As", 0.875, 0.875, 0.1328], ["Ga", 0.9998, 0.9994, 0.0882], ["Ga", 0.2519, 0.2472, 0.0868], ["Ga", 0.0006, 0.4985, 0.0866], ["Ga", 0.2555, 0.7483, 0.0877], ["Ga", 0.5028, 0.9985, 0.0873], ["Ga", 0.748, 0.2529, 0.0876], ["Ga", 0.5001, 0.5017, 0.0869], ["Ga", 0.7462, 0.7545, 0.0854], ["As", 0.122, 0.3626, 0.0404], ["As", 0.3737, 0.1158, 0.0416], ["As", 0.133, 0.8785, 0.044], ["As", 0.3926, 0.638, 0.0402], ["As", 0.6157, 0.3711, 0.0406], ["As", 0.8818, 0.1324, 0.0452], ["As", 0.6299, 0.8889, 0.0393], ["As", 0.8755, 0.6284, 0.0388], ["Ga", 0.9804, 0.2495, 0.9904], ["Ga", 0.271, 0.9752, 0.9941], ["Ga", 0.0388, 0.7373, 0.9994], ["Ga", 0.2282, 0.5289, 0.0141], ["Ga", 0.5005, 0.2261, 0.9942], ["Ga", 0.7447, 0.0475, 0.9955], ["Ga", 0.5047, 0.7829, 0.9865], ["Ga", 0.7885, 0.4519, 0.0051], ["O", 0.6319, 0.1528, 0.9707], ["O", 0.3464, 0.6848, 0.8038], ["Er", 0.4118, 0.6159, 0.8637], ["O", 0.7528, 0.2762, 0.4993], ["N", 0.0031, 0.1493, 0.7632], ["O", 0.8935, 0.5463, 0.9092], ["Er", 0.9407, 0.6273, 0.7846], ["O", 0.1224, 0.6681, 0.757], ["N", 0.9485, 0.1912, 0.6557], ["Er", 0.804, 0.9052, 0.8325], ["O", 0.7704, 0.2217, 0.7888], ["O", 0.6706, 0.4115, 0.6988], ["Sc", 0.0607, 0.3975, 0.6708], ["O", 0.0112, 0.9556, 0.6975], ["O", 0.3959, 0.2824, 0.9533], ["O", 0.9193, 0.4455, 0.483], ["O", 0.7054, 0.1099, 0.6212], ["Sc", 0.6235, 0.0359, 0.6742], ["O", 0.3681, 0.8625, 0.9694], ["O", 0.4993, 0.4332, 0.6317], ["Sc", 0.7743, 0.5257, 0.5953], ["Er", 0.3756, 0.0731, 0.6294], ["N", 0.4234, 0.8776, 0.8692], ["N", 0.5151, 0.2298, 0.5715], ["Sc", 0.5485, 0.5675, 0.6766], ["Er", 0.6947, 0.1675, 0.553], ["O", 0.1316, 0.6114, 0.5718], ["Er", 0.4448, 0.8266, 0.694], ["O", 0.1282, 0.7715, 0.6377], ["Sc", 0.8056, 0.7891, 0.5326], ["O", 0.0721, 0.5973, 0.8413], ["O", 0.2468, 0.6983, 0.8914], ["N", 0.3406, 0.4088, 0.869], ["Sc", 0.9785, 0.9628, 0.7592], ["O", 0.78, 0.7945, 0.8863], ["Er", 0.1223, 0.1111, 0.6831], ["Sc", 0.9232, 0.1959, 0.8241], ["N", 0.0692, 0.1033, 0.4811], ["Er", 0.944, 0.2539, 0.5034], ["Sc", 0.8653, 0.0337, 0.6253], ["O", 0.6918, 0.1718, 0.7092], ["O", 0.2691, 0.1826, 0.7749], ["Sc", 0.1625, 0.4472, 0.8446], ["N", 0.8854, 0.8931, 0.4806], ["O", 0.9997, 0.7904, 0.9454], ["O", 0.5108, 0.9372, 0.6397], ["Sc", 0.3878, 0.0819, 0.7359], ["N", 0.768, 0.5333, 0.8103], ["Er", 0.0725, 0.6215, 0.912], ["Er", 0.3354, 0.3495, 0.6635], ["Sc", 0.6562, 0.0765, 0.767], ["Sc", 0.473, 0.8314, 0.8064], ["N", 0.8662, 0.3532, 0.9707], ["O", 0.9159, 0.047, 0.8571], ["N", 0.5809, 0.7051, 0.8372], ["O", 0.8936, 0.8801, 0.5801], ["O", 0.4778, 0.6979, 0.642], ["Er", 0.4981, 0.4193, 0.5652], ["Er", 0.6832, 0.3508, 0.8305], ["O", 0.1327, 0.6138, 0.98], ["O", 0.125, 0.565, 0.4844], ["N", 0.4041, 0.8579, 0.4755], ["Sc", 0.3786, 0.3107, 0.8133], ["N", 0.9481, 0.8081, 0.8049], ["Sc", 0.0353, 0.7548, 0.5879], ["Sc", 0.4895, 0.3623, 0.9042], ["Er", 0.2774, 0.6508, 0.63], ["O", 0.7447, 0.3406, 0.59], ["N", 0.372, 0.7072, 0.5565], ["O", 0.8263, 0.2791, 0.8744], ["N", 0.4681, 0.2006, 0.6801], ["Sc", 0.614, 0.595, 0.7851], ["O", 0.308, 0.1601, 0.8591], ["O", 0.2022, 0.016, 0.944], ["O", 0.2453, 0.4182, 0.7879], ["N", 0.322, 0.0527, 0.5612], ["O", 0.5294, 0.4248, 0.7917], ["O", 0.637, 0.0051, 0.8917], ["Sc", 0.5432, 0.3246, 0.7337], ["Sc", 0.2248, 0.0416, 0.8145], ["Sc", 0.1303, 0.2857, 0.766], ["Sc", 0.7689, 0.5339, 0.5021], ["N", 0.8957, 0.1253, 0.5621], ["O", 0.4252, 0.4501, 0.7137], ["Er", 0.2135, 0.2549, 0.5639], ["O", 0.2017, 0.489, 0.6559], ["Sc", 0.4297, 0.1455, 0.5239], ["O", 0.3097, 0.4189, 0.5678], ["Sc", 0.7113, 0.1484, 0.9097], ["N", 0.5759, 0.2363, 0.8737], ["O", 0.7929, 0.9564, 0.7586], ["O", 0.6429, 0.5374, 0.5451], ["N", 0.8731, 0.6209, 0.5483], ["N", 0.7095, 0.6174, 0.6425], ["Er", 0.803, 0.8131, 0.9505], ["O", 0.6139, 0.9613, 0.8127], ["O", 0.3775, 0.9835, 0.7934], ["O", 0.5097, 0.1921, 0.7785], ["N", 0.591, 0.7034, 0.7296], ["O", 0.1507, 0.9209, 0.773], ["Er", 0.6313, 0.7913, 0.62], ["O", 0.1068, 0.8639, 0.5454], ["Er", 0.2926, 0.5816, 0.7485], ["O", 0.1559, 0.9329, 0.8642], ["O", 0.2946, 0.2459, 0.4991], ["O", 0.1722, 0.2912, 0.7042], ["Er", 0.4896, 0.0686, 0.8513], ["O", 0.9168, 0.4581, 0.6348], ["Sc", 0.0206, 0.5156, 0.5368], ["O", 0.449, 0.5267, 0.493], ["Er", 0.8208, 0.5316, 0.6911], ["O", 0.9562, 0.4113, 0.7221], ["Er", 0.6235, 0.2842, 0.6434], ["O", 0.587, 0.4932, 0.8852], ["O", 0.0452, 0.204, 0.9375], ["Er", 0.2911, 0.8791, 0.5375], ["N", 0.3042, 0.7042, 0.6974], ["O", 0.8645, 0.6858, 0.7247], ["Er", 0.8658, 0.2369, 0.7238], ["Er", 0.5272, 0.707, 0.5167], ["O", 0.7148, 0.6927, 0.4818], ["N", 0.8367, 0.0047, 0.9495], ["Er", 0.2358, 0.2571, 0.9132], ["O", 0.743, 0.902, 0.6647], ["Er", 0.1537, 0.8184, 0.7063], ["O", 0.1145, 0.4252, 0.9077], ["Sc", 0.5881, 0.8344, 0.8906], ["N", 0.0375, 0.3411, 0.5547], ["N", 0.581, 0.095, 0.4844], ["Sc", 0.7444, 0.8102, 0.7214], ["Sc", 0.2829, 0.8702, 0.9061], ["Er", 0.1446, 0.774, 0.8186], ["O", 0.2294, 0.2071, 0.6293], ["Sc", 0.9366, 0.3746, 0.9118], ["Er", 0.2747, 0.564, 0.5272], ["N", 0.6109, 0.7439, 0.9458], ["O", 0.545, 0.9772, 0.7276], ["Sc", 0.9836, 0.9838, 0.5318], ["N", 0.289, 0.9901, 0.6902], ["Sc", 0.9169, 0.2858, 0.6011], ["Er", 0.7358, 0.6064, 0.8739], ["O", 0.0624, 0.3069, 0.8296], ["O", 0.6454, 0.8121, 0.5541], ["Er", 0.0161, 0.0116, 0.9167]]}, "definitions": "The barrier for holes is the channel's valence edge less the insulator's, and that for electrons is the insulator's conduction edge less the channel's. By our own rule, the glass's valence edge passes over one filled level for every 20 anions, which in oxides usually puts it 0.2 to 0.7 eV under the highest, and with nitrogen can put it further. Its conduction edge passes over up to as many empty levels that are spread over fewer than ten atoms.", "run_times": ["r²SCAN and HSE06 on the channel's crystal in our DFT code (8 atoms): 46 s on 16 vCPUs (Intel Xeon).", "melt, quench and vibrations of the glass with PET-MAD, 6 runs (106 atoms): 970 to 2,035 s each on 4 vCPUs (Intel Xeon).", "r²SCAN relaxation of the glass in our DFT code, 6 runs (106 atoms): 357 to 1,225 s each on 16 vCPUs (AMD EPYC, Intel Xeon).", "levels of the glass in our DFT code, once with HSE06 and twice with dielectric-dependent PBE0, 6 runs (106 atoms): 338 to 876 s each on 16 vCPUs (AMD EPYC, Intel Xeon).", "melt and quench of the insulator on the channel with PET-MAD, 10 runs (232 atoms): 722 to 2,014 s each on 16 vCPUs (AMD EPYC, Intel Xeon).", "r²SCAN relaxation of the stack in our DFT code, 10 runs (232 atoms): 380 to 943 s each on 16 vCPUs (AMD EPYC, Intel Xeon)."]}